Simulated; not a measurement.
{"formula": "KSnO(PO4)", "space_group": "Pna2_1", "property": "point defect", "of": {"defect": "K on Sn's site", "site": ["Sn", "4a", 0.1271, 0.4978, 0.5536]}, "method": {"name": "r²SCAN supercell at one k-point, searched from several starting structures in PBEsol, corrected for its size, and set against HSE06's band edges", "program": "VASP 6.6.1, with our DFT code for the band edges and the permittivity, and pydefect 0.10.1 for the correction"}, "notes": ["This K has no valence electron left to give once the defect's charge is −3, so at +1 the further holes are on the host's atoms. Only the nearest neighbours are listed, so longer bonds may be left out.", "The remaining notes are on the crystal's structure and ground state.", "The gap in r²SCAN is typically 20 to 30% too narrow, by our tests."], "caution": "Some of these results are doubtful; see the notes after them.", "values": {"stable_charges": null, "transition_levels": null}, "structure": {"cell": {"a": 13.192, "b": 6.553, "c": 10.789}, "sites": [["K", "4a", 0.1099, 0.1955, 0], ["K", "4a", 0.1271, 0.7757, 0.2575], ["Sn", "4a", 0.1271, 0.4978, 0.5536], ["Sn", "4a", 0.2482, 0.7548, 0.8029], ["P", "4a", 0.0009, 0.6575, 0.8035], ["P", "4a", 0.1762, 0.0012, 0.5508], ["O", "4a", 0.0133, 0.4884, 0.4151], ["O", "4a", 0.0135, 0.5212, 0.6868], ["O", "4a", 0.0923, 0.206, 0.2823], ["O", "4a", 0.0924, 0.7971, 0.8254], ["O", "4a", 0.1059, 0.8164, 0.529], ["O", "4a", 0.1073, 0.1859, 0.5739], ["O", "4a", 0.2282, 0.4847, 0.4168], ["O", "4a", 0.2357, 0.5352, 0.6781], ["O", "4a", 0.245, 0.0276, 0.4364], ["O", "4a", 0.2495, 0.9685, 0.6598]], "relaxed_in": "r²SCAN", "starting_structure": "a calculated one from the Materials Project"}, "ground_state": {"method": "r²SCAN", "program": "our DFT code", "energy_above_hull_meV_per_atom": 0, "magnetic_order": "none"}, "notes_on_the_results": {"notes": ["Charges from +1 to −3 were calculated, in a supercell of 128 atoms whose images lie 12.6 Å apart. There, at one mean-value k-point, away from Γ, VASP relaxed 19 defect structures with PBEsol, and then, with r²SCAN, the best at each charge that the defect held. A relaxation stops, often at its first step in the second functional, once it is predicted to gain under 4 meV more in the first or 8 meV in the second, and that gain is counted. One that runs out of steps may have up to 50 meV left. The size correction (after Kumagai and Oba) uses a static permittivity of 6.8 to 8.5 by axis. Of two sites it is on the one that is lowest at a charge of −3, by 0.47 eV in PBEsol. Its other charges were started only there, and on another site its levels may differ.", "The band edges are HSE06's, by our DFT code, 5.2 eV apart. Aligned by the mean electrostatic potential, HSE06's valence-band top lies 0.84 eV below r²SCAN's, and its conduction-band bottom 0.28 eV above r²SCAN's, whose gap is 4.07 eV with the supercell's settings. These values leave out spin–orbit coupling, which hardly changes the ground state's gap. Unless it is said below, a deep level stays put while those edges move, so its depth changes by that edge's shift.", "The defect's levels aren't settled, since at a charge of 0 a run didn't finish or didn't settle.", "The study goes on without counting those runs of the defect, so none of the numbers below is settled. As the Fermi level rises through the gap, the defect's charge goes from +1 to 0, then −2, then −3. (+1/0) lies 0.97 eV above the valence-band top and 4.21 eV below the conduction-band bottom. (0/−2) lies 2.80 eV above the valence-band top and 2.38 eV below the conduction-band bottom. It takes more than one electron at once (negative U), and there the charge −1 lies 0.13 eV higher. (−2/−3) lies 3.51 eV above the valence-band top and 1.67 eV below the conduction-band bottom.", "At a charge of −3, it has 7 O at 2.43 to 2.84 Å, where Sn had 6 O at 1.98 to 2.12 Å, and lies 0.3 Å off the site, and 5 O atoms have moved 0.6 to 0.8 Å off their sites. At a charge of −2, with one unpaired electron and 75% of the atoms' spin on one O, it has 7 O at 2.46 to 2.82 Å, where Sn had 6 O at 1.98 to 2.12 Å, and lies 0.4 Å off the site, and 4 O atoms have moved 0.6 to 0.9 Å off their sites. At a charge of 0, with one unpaired electron and 96% of the atoms' spin on two O, it has 7 O at 2.48 to 2.85 Å, where Sn had 6 O at 1.98 to 2.12 Å, and lies 0.7 Å off the site, and one O atom has moved 1.9 Å off its site, and two O have formed a bond of 1.35 Å. At a charge of +1, it has 7 O at 2.44 to 2.89 Å, where Sn had 6 O at 1.98 to 2.12 Å, and lies 0.9 Å off the site, and one O atom has moved 1.9 Å off its site, and two O have formed a bond of 1.40 Å.", "Formation energy, not settled: 5.34 eV with the Fermi level in mid-gap (4.37 eV at the valence-band top and −1.09 eV at the conduction-band bottom), under the conditions of growth that favour the defect most, with chemical potentials, counted from the elements at 0 K, of −2.76 eV for K and −3.41 eV for Sn, in equilibrium with O₂ gas at 1000 K and 1 bar and solid K₄P₂O₇ (structure by analogy). Under the conditions that favour it least, it costs 2.93 eV more. Where the energy is below zero, the defect would form until it had moved the Fermi level.", "At a charge of −2 the defect can capture a hole from the valence-band top, which frees 2.67 eV. Its luminescence isn't settled, since its levels aren't, so these numbers are only for information. The atoms then rearrange, by 18.1 amu^½ Å in mass-weighted distance, and give 2.05 eV to phonons, so the emission peaks at 0.62 eV. Of that relaxation, 0.31 eV is the correction for the cell's size, mostly for the ions' polarisation beyond it. The motion and its forces are only those within the cell. An atom moves by 1.5 Å or more, so that distance is too long if a like site lies nearer. By the forces that set off that motion, the phonons' mean energy is 18 meV, and so the Huang–Rhys factor is 113. That makes the band 0.45 eV wide at half its height in the cold, and 0.78 eV at 300 K. The two states' parabolas cross 0.05 eV up, which is the classical barrier to capture without light. Any error in HSE06's gap passes into these energies. This capture is at the level (−1/−2), 2.67 eV above the valence-band top and 2.52 eV below the conduction-band bottom. That isn't among the levels above, since the state at a charge of −1 misses being stable by 0.13 eV where it comes nearest. In that state, it has 7 O at 2.52 to 2.94 Å, where Sn had 6 O at 1.98 to 2.12 Å, and lies 0.5 Å off the site, and one O atom has moved 1.8 Å off its site, and two O have formed a bond of 1.49 Å.", "At a charge of 0 and −3 at least one starting structure didn't settle, or rearranged the whole cell, and is left out."], "on_the_method": {"known_error": "This sort of defect wasn't checked systematically, but donors' levels deeper than 0.1 eV were 0.4 eV from measured ones on average, and anion vacancies' 0.6 eV; formation energies were 0.5 eV off for Schottky and Frenkel pairs, nearly all in halides, and a like calculation of neutral oxygen vacancies was 0.8 eV off."}}, "run_times": {"this_property": ["Our DFT code, r²SCAN single point (64 atoms, 12 k-points): 13 s on 16 vCPUs (Intel Xeon).", "Our DFT code, HSE06 single point (64 atoms, 8 k-points): 2.7 min on 32 vCPUs (Intel Xeon).", "Our DFT code, r²SCAN single point with band energies (64 atoms, 45 k-points, bands at 4 k-points): 51 s on 16 vCPUs (Intel Xeon).", "Our DFT code, r²SCAN DFPT Γ-point phonons, permittivity and Born charges with their ground state (64 atoms, 12 k-points, further k-points of its own for the field's response): 6.8 min on 16 vCPUs (AMD EPYC).", "pydefect, finite-size charge corrections, 22 runs: 2 to 5 s each on 4 vCPUs, summing to 59 s.", "Its runs, timed or not, include those on the perfect crystal, and any on an element, but not those behind its hull of competing phases."]}}